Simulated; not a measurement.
{"material": "amorphous Si₀.₈Y₀.₂O₁.₃₈N₀.₃₅ on GaN", "family": "amorphous insulators on GaN and silicon carbide", "design": {"channel": "GaN", "host": "Si", "guest": "Y", "share": 0.2, "nitrogen": 0.2}, "what": "one cell of amorphous Si₀.₈Y₀.₂O₁.₃₈N₀.₃₅", "formula": "Y8N14O55Si32", "method": "Quenched from the melt with the learned potential PET-MAD, which also gave the vibrations, and relaxed with its cell in r²SCAN (our DFT code). The gap with vibrations is from one snapshot, so its difference from the gap at rest is noisy. A gap is at Γ. It passes over one filled level for every 20 anions, and up to as many empty ones that are spread over fewer than ten atoms. The optical permittivity is from r²SCAN in VASP.", "check_against_measurements": {"summary": "Barriers for holes were compared with 18 photoemission values from three groups, mostly of simple oxides on GaN. A change of insulator within one group's values was 0.63 eV off, against 1.03 eV for predicting no change, but among the metal oxides alone it was hardly better than predicting no change. Barriers for electrons failed the same check (1.6 eV off, no better than no change), and oxynitrides, the interface's own dipole and the other properties are unchecked.", "properties": {"barrier for holes": {"bar": "missed, with an error in a change of 0.63 eV, where 0.5 was allowed and predicting no change gives 1.03", "least_change_taken_as_resolved": "0.65 eV"}}, "failed": {"barrier for electrons": "an error in a change of 1.63 eV, against a bar of 0.50 and 1.60 for predicting no change"}}, "known_limit": "Against 12 measured cases on GaN and SiC, ten of this method's conduction edges were within about 0.8 eV, as often high as low. MgO's was about 3 eV too low, and that of an oxide of Al and Ti 1.5 eV too high. So a change in the barrier for electrons between insulators was no better than predicting none.", "caveats": ["By our own rule, a cell is partly crystallised if its cations' strongest Bragg peak is over half a perfect crystal's. Glassy ones have 0.15 to 0.4 of it, and some lie between.", "The hybrid's gaps of these glasses can miss those of real films by about 2 eV either way. Silica's is 9.9 eV against a measured 8.9 (Afanas'ev and Stesmans, 2000), and MgO's barriers on GaN are 2.3 eV for holes and 0.1 for electrons, against a measured 1.2 and 2.8 (Supardan and colleagues, 2019)."], "quench_ps": 13.8, "partly_crystallised": false, "density_g_cm3": 3.153, "optical_permittivity_zz": 2.932, "gap_ev": {"r2scan": 4.579, "hse06": 5.55, "dielectric_dependent_pbe0": 7.132, "dielectric_dependent_pbe0_with_vibrations": 6.775}, "cations": {"Si": {"anions_around": 4.062, "median_bond_angstrom": 1.647}, "Y": {"anions_around": 6.75, "median_bond_angstrom": 2.377}}, "largest_force_left_ev_angstrom": 0.028, "structure_from_learned_potential": {"lattice_angstrom": [[11.312, 0.0, 0.0], [0.0, 11.312, 0.0], [0.0, 0.0, 11.312]], "sites_fractional": [["Si", 0.6831, 0.8337, 0.0178], ["N", 0.5658, 0.5361, 0.5929], ["N", 0.5505, 0.3628, 0.8673], ["Si", 0.9485, 0.1912, 0.0197], ["O", 0.4019, 0.2332, 0.7421], ["N", 0.1853, 0.3391, 0.8642], ["O", 0.1146, 0.8317, 0.4558], ["O", 0.9878, 0.3164, 0.0852], ["O", 0.7117, 0.5528, 0.2096], ["O", 0.1299, 0.907, 0.7101], ["Y", 0.0226, 0.5534, 0.8861], ["O", 0.2533, 0.2187, 0.5189], ["O", 0.8694, 0.555, 0.0295], ["N", 0.0776, 0.0559, 0.5324], ["O", 0.2773, 0.0351, 0.3728], ["Si", 0.2896, 0.9537, 0.2497], ["Y", 0.7537, 0.4204, 0.9142], ["O", 0.479, 0.2696, 0.5093], ["Si", 0.6662, 0.4777, 0.3199], ["Si", 0.5965, 0.2891, 0.1764], ["O", 0.0559, 0.4569, 0.262], ["Si", 0.8002, 0.7424, 0.8161], ["Si", 0.1748, 0.1881, 0.8666], ["Y", 0.3575, 0.4124, 0.762], ["Y", 0.0569, 0.7224, 0.6499], ["O", 0.6942, 0.3161, 0.5296], ["O", 0.1736, 0.672, 0.8133], ["O", 0.3988, 0.6097, 0.7911], ["Si", 0.6755, 0.0052, 0.4189], ["Si", 0.4569, 0.5397, 0.4859], ["O", 0.6256, 0.2014, 0.7037], ["O", 0.5287, 0.5003, 0.3631], ["O", 0.7328, 0.9871, 0.6617], ["Si", 0.0802, 0.3274, 0.1988], ["Si", 0.0197, 0.935, 0.4571], ["O", 0.9207, 0.8706, 0.5463], ["Y", 0.4053, 0.9867, 0.9494], ["O", 0.6323, 0.9538, 0.0778], ["N", 0.378, 0.6545, 0.43], ["N", 0.2206, 0.3383, 0.1353], ["Si", 0.5258, 0.2233, 0.8102], ["Si", 0.4777, 0.6771, 0.0511], ["O", 0.0231, 0.5365, 0.6707], ["O", 0.2809, 0.1163, 0.9277], ["Si", 0.3082, 0.7086, 0.8493], ["Si", 0.2354, 0.7399, 0.4318], ["Si", 0.5069, 0.4105, 0.0077], ["Y", 0.7616, 0.059, 0.83], ["O", 0.9204, 0.6435, 0.2506], ["Si", 0.5491, 0.0113, 0.1838], ["N", 0.4056, 0.9819, 0.1576], ["O", 0.1645, 0.9957, 0.1839], ["Si", 0.8196, 0.6248, 0.1464], ["Si", 0.6944, 0.4602, 0.5574], ["Si", 0.2332, 0.0775, 0.5017], ["O", 0.7178, 0.6252, 0.8427], ["Si", 0.385, 0.6819, 0.2811], ["O", 0.6561, 0.353, 0.0618], ["O", 0.7924, 0.0844, 0.4091], ["O", 0.3631, 0.4343, 0.9656], ["O", 0.167, 0.5235, 0.0116], ["O", 0.9481, 0.0839, 0.1188], ["N", 0.0582, 0.2083, 0.2872], ["O", 0.9368, 0.0441, 0.744], ["O", 0.4938, 0.7117, 0.1908], ["N", 0.3548, 0.8437, 0.7934], ["O", 0.7919, 0.48, 0.6592], ["N", 0.292, 0.805, 0.3], ["O", 0.5409, 0.5533, 0.018], ["O", 0.9398, 0.7167, 0.8108], ["O", 0.1329, 0.6327, 0.3925], ["Si", 0.2293, 0.3895, 0.9944], ["N", 0.3304, 0.7, 0.0049], ["O", 0.3276, 0.3475, 0.3429], ["Y", 0.5669, 0.6767, 0.7343], ["Y", 0.9332, 0.2026, 0.4454], ["O", 0.759, 0.7584, 0.671], ["O", 0.1557, 0.1395, 0.7323], ["O", 0.9857, 0.9827, 0.3281], ["O", 0.1199, 0.675, 0.1604], ["O", 0.5526, 0.774, 0.9743], ["O", 0.7017, 0.8716, 0.4717], ["O", 0.3518, 0.4449, 0.5451], ["O", 0.5895, 0.1494, 0.1785], ["O", 0.5895, 0.0848, 0.5016], ["O", 0.0551, 0.1514, 0.9357], ["O", 0.9546, 0.3237, 0.5861], ["Si", 0.0459, 0.0692, 0.2247], ["Si", 0.0635, 0.0408, 0.69], ["O", 0.7567, 0.7492, 0.1076], ["N", 0.7561, 0.8626, 0.8921], ["O", 0.5507, 0.1054, 0.8897], ["N", 0.3212, 0.5577, 0.2041], ["Si", 0.35, 0.3139, 0.4776], ["O", 0.6708, 0.3369, 0.2898], ["Si", 0.7788, 0.8785, 0.5905], ["Si", 0.3382, 0.4013, 0.2118], ["Si", 0.236, 0.6209, 0.0958], ["Si", 0.9287, 0.4279, 0.6749], ["N", 0.4653, 0.3558, 0.1474], ["O", 0.2552, 0.7584, 0.5873], ["O", 0.7488, 0.5087, 0.4324], ["O", 0.9215, 0.4033, 0.8181], ["Si", 0.2726, 0.8797, 0.6737], ["O", 0.8261, 0.2091, 0.9494], ["O", 0.308, 0.9934, 0.594], ["Si", 0.0576, 0.6016, 0.271], ["Si", 0.5985, 0.2124, 0.5612], ["O", 0.5993, 0.9638, 0.3066]]}, "structure_after_r2scan": {"lattice_angstrom": [[11.277, 0.1, 0.098], [0.1, 10.885, -0.013], [0.098, -0.013, 11.526]], "sites_fractional": [["Si", 0.6887, 0.846, 0.0168], ["N", 0.5709, 0.52, 0.5817], ["N", 0.575, 0.3767, 0.8613], ["Si", 0.9496, 0.1738, 0.0239], ["O", 0.3966, 0.2746, 0.739], ["N", 0.1639, 0.3486, 0.8726], ["O", 0.1182, 0.8352, 0.4654], ["O", 0.9772, 0.3121, 0.0837], ["O", 0.7235, 0.5607, 0.204], ["O", 0.1205, 0.9121, 0.7051], ["Y", 0.0273, 0.5538, 0.8858], ["O", 0.251, 0.2273, 0.5227], ["O", 0.8972, 0.5641, 0.0501], ["N", 0.07, 0.065, 0.5299], ["O", 0.2722, 0.0468, 0.3707], ["Si", 0.2885, 0.9597, 0.2508], ["Y", 0.7908, 0.406, 0.9717], ["O", 0.4815, 0.2703, 0.487], ["Si", 0.6743, 0.4857, 0.3133], ["Si", 0.5859, 0.2861, 0.1833], ["O", 0.047, 0.4648, 0.2559], ["Si", 0.8129, 0.7455, 0.8226], ["Si", 0.1678, 0.1908, 0.8656], ["Y", 0.306, 0.4414, 0.7476], ["Y", 0.0531, 0.7225, 0.6472], ["O", 0.7053, 0.298, 0.5094], ["O", 0.191, 0.6459, 0.806], ["O", 0.413, 0.6098, 0.7918], ["Si", 0.6748, 0.9813, 0.4148], ["Si", 0.4637, 0.5425, 0.4825], ["O", 0.6118, 0.2077, 0.6837], ["O", 0.5372, 0.5101, 0.3569], ["O", 0.7236, 0.9788, 0.6603], ["Si", 0.0713, 0.3295, 0.1963], ["Si", 0.0154, 0.9363, 0.46], ["O", 0.9187, 0.8672, 0.5475], ["Y", 0.4083, 0.9926, 0.9488], ["O", 0.6317, 0.9716, 0.0745], ["N", 0.3801, 0.6574, 0.4267], ["N", 0.2141, 0.3364, 0.1343], ["Si", 0.5232, 0.2455, 0.7954], ["Si", 0.4801, 0.6831, 0.0511], ["O", 0.019, 0.5293, 0.6765], ["O", 0.284, 0.1294, 0.9204], ["Si", 0.3162, 0.7103, 0.8474], ["Si", 0.238, 0.7415, 0.435], ["Si", 0.5093, 0.4033, 0.0025], ["Y", 0.7509, 0.0666, 0.8197], ["O", 0.9227, 0.6674, 0.263], ["Si", 0.5479, 0.0042, 0.1907], ["N", 0.4052, 0.9833, 0.1587], ["O", 0.1658, 0.0012, 0.1835], ["Si", 0.8333, 0.6439, 0.1543], ["Si", 0.7002, 0.4492, 0.5432], ["Si", 0.2258, 0.0828, 0.4992], ["O", 0.757, 0.6163, 0.869], ["Si", 0.3851, 0.6845, 0.2806], ["O", 0.6414, 0.3244, 0.057], ["O", 0.7917, 0.0639, 0.4088], ["O", 0.3662, 0.414, 0.9544], ["O", 0.1725, 0.5313, 0.0132], ["O", 0.9465, 0.0693, 0.1239], ["N", 0.0432, 0.2113, 0.2868], ["O", 0.9262, 0.0614, 0.7355], ["O", 0.494, 0.7121, 0.1893], ["N", 0.3368, 0.8553, 0.7989], ["O", 0.7831, 0.4729, 0.6544], ["N", 0.2908, 0.8106, 0.3038], ["O", 0.542, 0.5524, 0.0129], ["O", 0.957, 0.7306, 0.8174], ["O", 0.1352, 0.6326, 0.3919], ["Si", 0.2295, 0.3886, 0.9956], ["N", 0.3342, 0.7065, 0.0031], ["O", 0.3205, 0.3517, 0.3411], ["Y", 0.6018, 0.5623, 0.7733], ["Y", 0.9098, 0.2098, 0.4429], ["O", 0.7776, 0.744, 0.6805], ["O", 0.1482, 0.1494, 0.7318], ["O", 0.9891, 0.972, 0.3287], ["O", 0.1198, 0.6896, 0.1622], ["O", 0.5597, 0.7816, 0.9803], ["O", 0.702, 0.8476, 0.4765], ["O", 0.3502, 0.4519, 0.5411], ["O", 0.5784, 0.1465, 0.2169], ["O", 0.5833, 0.0686, 0.491], ["O", 0.0571, 0.1357, 0.9392], ["O", 0.9484, 0.3136, 0.5931], ["Si", 0.042, 0.0655, 0.2292], ["Si", 0.0547, 0.052, 0.6843], ["O", 0.7663, 0.7678, 0.11], ["N", 0.7617, 0.872, 0.8929], ["O", 0.5414, 0.1207, 0.8737], ["N", 0.3168, 0.5626, 0.203], ["Si", 0.3484, 0.3186, 0.4727], ["O", 0.6777, 0.3421, 0.2763], ["Si", 0.7751, 0.8639, 0.5944], ["Si", 0.3298, 0.4023, 0.2106], ["Si", 0.2364, 0.6321, 0.0965], ["Si", 0.9204, 0.4208, 0.6827], ["N", 0.4591, 0.3587, 0.1459], ["O", 0.2547, 0.7539, 0.5913], ["O", 0.7605, 0.5029, 0.4237], ["O", 0.9103, 0.4, 0.8226], ["Si", 0.2663, 0.8825, 0.6743], ["O", 0.8274, 0.1969, 0.9584], ["O", 0.3009, 0.996, 0.5896], ["Si", 0.0594, 0.6139, 0.2726], ["Si", 0.5953, 0.2036, 0.5437], ["O", 0.607, 0.9355, 0.3003]]}, "run_times": ["r²SCAN and HSE06 on the channel's crystal in our DFT code (4 atoms): 11 s on 16 vCPUs (Intel Xeon).", "melt, quench and vibrations of the glass with PET-MAD, 6 runs (109 atoms): 800 to 2,280 s each on 4 vCPUs (AMD EPYC, Intel Xeon).", "r²SCAN relaxation of the glass in our DFT code, 6 runs (109 atoms): 178 to 402 s each on 16 vCPUs (AMD EPYC).", "levels of the glass in our DFT code, once with HSE06 and twice with dielectric-dependent PBE0, 6 runs (109 atoms): 219 to 388 s each on 16 vCPUs (AMD EPYC, Intel Xeon).", "melt and quench of the insulator on the channel with PET-MAD, 10 runs (299 atoms): 759 to 1,941 s each on 16 vCPUs (AMD EPYC, Intel Xeon).", "r²SCAN relaxation of the stack in our DFT code, 10 runs (389 atoms): 534 to 835 s each on 16 vCPUs (AMD EPYC)."]}